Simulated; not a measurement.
{"formula": "AuAlTe2", "space_group": "P-1", "property": "Bader charges", "method": {"name": "r²SCAN+rVV10, with Bader's analysis of the density", "program": "our DFT code", "known_error": "In our tests on over 100 crystals, our DFT code's and VASP's mean charges of an element differed by 0.01 e in the median, and by about 0.3 e at most, in perchlorates, where our DFT code's match a calculation with all the electrons."}, "notes": ["A Bader charge is not an oxidation state: in a salt it's usually smaller, and in an alloy it also counts how the atoms share the space.", "Our own script averages the atoms' charges, and gives any maximum of the density on a bond between two like atoms of a non-metal or metalloid to those atoms.", "The values leave out spin–orbit coupling.", "The remaining notes are on the crystal's structure and ground state.", "Without spin–orbit coupling, a narrow gap in r²SCAN+rVV10 of a compound of Sb, Te, Hg or Tl can be too wide as well as too narrow.", "With spin–orbit coupling a gap in r²SCAN+rVV10 is usually too narrow, so it needn't be nearer the real one than the gap without."], "values": {"mean_charges_e": {"Au": -0.52, "Al": 2.02, "Te": -0.75}, "mean_basin_volumes_Å3": {"Au": 25.9, "Al": 7.0, "Te": 41.4}}, "structure": {"cell": {"a": 5.397, "b": 6.569, "c": 6.543, "alpha": 86.3, "beta": 88.56, "gamma": 89.97}, "sites": [["Au", "2i", 0.0019, 0.2695, 0.4997], ["Al", "2i", 0.5, 0.2484, 0.4999], ["Te", "2i", 0.2717, 0.0163, 0.2367], ["Te", "2i", 0.2868, 0.4828, 0.7766]], "relaxed_in": "r²SCAN+rVV10", "starting_structure": "a calculated one from the Alexandria database"}, "ground_state": {"method": "r²SCAN+rVV10", "program": "our DFT code", "energy_above_hull_meV_per_atom": 68, "magnetic_order": "none"}, "notes_on_the_results": {"notes": ["The remaining notes are on the crystal's structure and ground state.", "Another structure of this formula, one from OQMD in space group Ibam, lies 61 meV per atom below the crystal."]}, "run_times": {"this_property": ["Our DFT code, r²SCAN+rVV10 single point with Bader charges (8 atoms, 180 k-points): 10 s on 16 vCPUs (AMD EPYC)."]}}